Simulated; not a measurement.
{"formula": "Gd5Sn3O", "space_group": "I4/mcm", "property": "magnetic moments under pressure", "method": {"name": "r²SCAN, from cells of slightly less and more volume with the shape and atoms relaxed, at 0 K", "program": "dft", "known_error": "In our tests of r²SCAN on three strongly magnetic metals, the net moment's fall with pressure was within 12% of the measured one in two of them, but three times too small in YFe₂, and in 29 crystals whose d ln m/d ln V was 1 or more, another meta-GGA found no magnetic order in half, and typically differed by a factor of two in the rest."}, "notes": ["The values leave out spin–orbit coupling.", "The remaining notes are on the crystal's structure and ground state.", "r²SCAN can choose the wrong magnetic order in a metal."], "structure": {"cell": {"a": 8.144, "c": 14.338}, "sites": [["Gd", "4c", 0, 0, 0], ["Gd", "16l", 0.1558, 0.6558, 0.1532], ["Sn", "4a", 0, 0, 0.25], ["Sn", "8h", 0.3669, 0.8669, 0], ["O", "4b", 0, 0.5, 0.25]], "relaxed_in": "r²SCAN", "starting_structure": "a guess, made by putting other elements into another crystal's structure, and relaxing or resizing it with learned potentials"}, "values": {"log_moment_slope_with_log_volume": 0.01, "hydrostatic_bulk_modulus_GPa": 67.3}, "ground_state": {"method": "r²SCAN", "program": "dft", "energy_above_hull_meV_per_atom": 0, "magnetic_order": "ferromagnetic"}, "notes_on_the_results": {"notes": ["With 2% less and more volume (steps of 0.02 in ln V), and the shape and atoms relaxed, in the same magnetic order, the pressure changes by +1.40 and −1.29 GPa, which is a bulk modulus of 67.3 GPa. Each 1% of volume changes a by 0.32% and c by 0.36%.", "The integral of the spin density's size, which is 4.34 μB per atom, changes by −0.03% when squeezed and by +0.03% when stretched, so d ln m/d ln V is 0.01. The net moment doesn't change."]}, "run_times": {"this_property": ["r²SCAN relaxation in a fixed cell, 5 runs (18 atoms, 200 k-points, spin-polarised): from 36 s (1 step) to 71 s (4 steps) on 16 vCPUs (AMD EPYC), summing to 4.9 min."]}}